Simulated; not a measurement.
{"formula": "Rb3CaCe3S8", "space_group": "R-3m", "property": "plasma frequency and Fermi velocity", "method": {"name": "r²SCAN+rVV10", "program": "The DFT code and BoltzTraP2 26.3.1", "known_error": "In our tests on 28 metals, its plasma frequencies missed the measured ones by 13% in the median and were mostly too high, most of all in the magnets Fe and FeSn, at 1.7 and 2.6 times the measured."}, "notes": ["BoltzTraP2 interpolated the bands from 366 irreducible k-points. The sums over the Fermi surface are at 300 K, without spin–orbit coupling. The plasma frequency is Drude's, unscreened. All electrons are taken to have one mean free path λ, which isn't calculated. Correlations that make electrons heavier are left out.", "These are the figures of the magnetic order that is given, and can change much with that order.", "Where Ce's 4f states lie at the Fermi level, their correlation can make the real velocity and plasma frequency far lower.", "The remaining notes are on the crystal's structure and ground state.", "r²SCAN leaves the 4f electron of trivalent Ce at the Fermi level, which can make an insulator a metal. A partly filled 4f shell has several states in r²SCAN, and a calculation can end in one that is up to 0.1 eV per atom above the lowest.", "r²SCAN+rVV10 can give a metal moments that are too large, or that the real one lacks, and can choose the wrong order."], "caution": "Some of these results are doubtful; see the notes after them.", "structure": {"cell": {"a": 8.235, "c": 22.874}, "sites": [["Rb", "9d", 0.5, 0, 0.5], ["Ca", "3a", 0, 0, 0], ["Ce", "9e", 0.5, 0, 0], ["S", "6c", 0, 0, 0.2678], ["S", "18h", 0.1619, 0.8381, 0.6034]], "relaxed_in": "r²SCAN+rVV10", "starting_structure": "a calculated one from the Alexandria database"}, "values": {"plasma_frequency_eV": 0.13, "rms_fermi_velocity_1e5_m_per_s": 0.12, "resistivity_times_mean_free_path_1e-16_ohm_m2": 401, "lowest_plasma_frequency_eV": 0.02, "highest_plasma_frequency_eV": 0.16, "resistivity_times_mean_free_path_along_best_axis_1e-16_ohm_m2": 271, "resistivity_times_mean_free_path_along_worst_axis_1e-16_ohm_m2": null, "spin_polarisation_of_current_percent": 100}, "ground_state": {"method": "r²SCAN+rVV10", "program": "dft", "energy_above_hull_meV_per_atom": 48, "magnetic_order": "ferromagnetic", "kind_of_order_is_decided_in_this_method": false}, "notes_on_the_results": {"notes": ["The plasma frequency is 0.16 eV in the ab plane and 0.02 along c, with a root mean square of 0.13.", "The resistivity times λ is 271 × 10⁻¹⁶ Ω m² in the ab plane and 10000 along c, with a harmonic mean of 401. A product of over 999 isn't given as a value, since it is only rough, and the k-mesh's noise can make it far too low.", "The mean plasma frequency is 0.13 eV for the majority spin and 0.00 eV for the minority spin, which add in squares. In these sums the two spins have 1.31 and 0.00 states per eV and atom. With one relaxation time, the current's spin polarisation is 100%, in favour of the majority spin.", "A plasma frequency under 0.2 eV may be mostly the k-mesh's noise.", "The remaining notes are on the crystal's structure and ground state.", "The magnetic order is undecided, since the lowest states are too close to rank with confidence.", "The ground state's Fermi level lies less than 0.1 eV above a gap of about 1.0 eV, with 1 electron between them for every 15 atoms, and less than 0.1 eV below a gap of about 0.4 eV, with 2 holes between them for every 15 atoms."]}, "run_times": {"this_property": ["r²SCAN+rVV10 single point with band energies, 7 runs (15 atoms, 256 k-points, spin-polarised): from 37 s (bands at 55 k-points) to 1.7 min (bands at 320 k-points) on 16 vCPUs, summing to 7.4 min.", "BoltzTraP2, band interpolation and Boltzmann transport, 4 runs (15 atoms, 6 bands): from 2 s (28 irreducible k-points) to 3 s (366 irreducible k-points) on 4 vCPUs (Intel Xeon), summing to 9 s.", "Together these used 2.0 vCPU-hours."]}}